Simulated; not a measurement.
{"formula": "SrAg2SiS4", "space_group": "I222", "property": "point defect", "of": {"defect": "Sr on Ag's site"}, "method": {"name": "r²SCAN supercell at one k-point, searched from several starting structures in PBEsol, corrected for its size, and set against HSE06's band edges", "program": "VASP 6.6.1, with our DFT code for the band edges and the permittivity, and pydefect 0.10.1 for the correction"}, "notes": ["Charges from +1 to −1 were calculated, in a supercell of 48 atoms whose images lie 10.2 Å apart. There, at one mean-value k-point, away from Γ, VASP relaxed twelve defect structures with PBEsol, and then, with r²SCAN, the best at each charge that the defect held. A relaxation stops, often at its first step in the second functional, once it is predicted to gain under 4 meV more in the first or 8 meV in the second, and that gain is counted. One that runs out of steps may have up to 50 meV left. The size correction (after Kumagai and Oba) uses a static permittivity of 10.4 to 14.7 by axis.", "Only the nearest neighbours are listed, so longer bonds may be left out.", "The remaining notes are on the crystal's structure and ground state.", "r²SCAN puts Cu's and Ag's filled d levels too high, so such a compound's gap is typically 0.6 to 1.1 eV too narrow, and can close."], "caution": "Some of these results are doubtful; see the notes after them.", "structure": {"cell": {"a": 6.747, "b": 6.841, "c": 7.626}, "sites": [["Ag", "4i", 0, 0, 0.2966], ["Sr", "2b", 0.5, 0, 0], ["Si", "2d", 0, 0.5, 0], ["S", "8k", 0.1827, 0.3164, 0.8422]], "relaxed_in": "r²SCAN", "starting_structure": "a calculated one, made by putting other elements into a structure from the Materials Project or the Crystallography Open Database and relaxing it with the learned potential PET-OMat"}, "values": {"stable_charges": null, "transition_levels": null, "formation_energy_with_fermi_level_at_valence_band_top_eV": null, "formation_energy_with_fermi_level_in_mid_gap_eV": null}, "ground_state": {"method": "r²SCAN", "program": "our DFT code", "energy_above_hull_meV_per_atom": 0, "magnetic_order": "none"}, "notes_on_the_results": {"notes": ["The band edges are HSE06's, by our DFT code, 1.7 eV apart. Aligned by the mean electrostatic potential, HSE06's valence-band top lies 0.43 eV below r²SCAN's, and its conduction-band bottom 0.15 eV above r²SCAN's, whose gap is 1.13 eV with the supercell's settings. Unless it is said below, a deep level stays put while those edges move, so its depth changes by that edge's shift.", "The defect's levels aren't settled, since at a charge of −1 the whole cell rearranged. Started from the same rearrangement, the perfect supercell gains nothing that matters in PBEsol, so the rearrangement is the defect's own, and reaches too far for this cell.", "The study goes on without counting those runs of the defect, so none of the numbers below is settled. As the Fermi level rises through the gap, the defect's charge goes from +1 to 0. (+1/0) lies 1.52 eV above the valence-band top and 0.19 eV below the conduction-band bottom: its electron traps itself on a pair of Ag that were 2.87 Å apart, though it is at the point of spreading. That comes from the closed shell's own orbital, counted from the band edge, which avoids the self-interaction that spreads such a carrier. This level moves with that edge, so HSE06's shift is no part of its depth. In our tests an electron that spreads this far over its neighbours came out up to 1 eV deeper than in HSE06, where that charge often wasn't stable.", "At a charge of +1, it has 6 S at 2.82 to 3.08 Å and 1 Ag at 3.36 Å, where Ag had 4 S at 2.51 to 2.71 Å, and lies 1.6 Å off the site. At a charge of 0 the defect has the trapped electron. It is shared by two Ag, which close from 2.87 to 2.70 Å and hold 29% and 20% of its orbital. Farther out, one Sr at 3.69 Å moves most, by 0.28 Å inwards.", "Formation energy, not settled: 1.94 eV with the Fermi level in mid-gap (1.08 eV at the valence-band top and 2.60 eV at the conduction-band bottom), under the conditions of growth that favour the defect most, with chemical potentials, counted from the elements at 0 K, of −4.56 eV for Sr and 0.00 eV for Ag, in equilibrium with elemental Ag and solid Sr₂SiS₄ from the Materials Project. Under the conditions that favour it least, it costs 0.51 eV more.", "At a charge of 0 the defect can capture a hole from the valence-band top, which frees 1.52 eV. Its luminescence isn't settled, since its levels aren't, so these numbers are only for information. The atoms then move, by 5.1 amu^½ Å in mass-weighted distance, and give 0.60 eV to phonons, so the emission peaks at 0.92 eV. Of that relaxation, 0.18 eV is the correction for the cell's size, mostly for the ions' polarisation beyond it. The motion and its forces are only those within the cell. By the forces that set off that motion, the phonons' mean energy is 23 meV, and so the Huang–Rhys factor is 26. That makes the band 0.28 eV wide at half its height in the cold, and 0.43 eV at 300 K. The two states' parabolas cross 0.35 eV up, which is the classical barrier to capture without light. Any error in HSE06's gap passes into these energies.", "At a charge of −1 at least one starting structure didn't settle, or rearranged the whole cell, and is left out.", "These further numbers aren't settled. A state at a charge of −1 isn't counted, since the whole cell rearranged. If it is counted, then by r²SCAN's own states, at +1, 0 and −1, without the trapped one, (+1/−1) lies 0.02 eV below the conduction-band bottom."], "on_the_method": {"known_error": "This sort of defect wasn't checked systematically, but donors' levels deeper than 0.1 eV were 0.4 eV from measured ones on average, and anion vacancies' 0.6 eV; formation energies were 0.5 eV off for Schottky and Frenkel pairs, nearly all in halides, and a like calculation of neutral oxygen vacancies was 0.8 eV off."}}, "run_times": {"this_property": ["Our DFT code, r²SCAN single point (8 atoms, 4×4×4 k-mesh): 5 s on 4 vCPUs (AMD EPYC).", "Our DFT code, HSE06 single point (8 atoms, 96 k-points): 4.3 min on 16 vCPUs (AMD EPYC).", "Our DFT code, r²SCAN single point with band energies (8 atoms, 108 k-points, bands at 4 k-points): 11 s on 4 vCPUs (AMD EPYC).", "Our DFT code, r²SCAN DFPT Γ-point phonons, permittivity and Born charges with their ground state (8 atoms, 96 k-points, further k-points of its own for the field's response): 96 s on 4 vCPUs (Intel Xeon Platinum 8488C).", "pydefect, finite-size charge corrections, 17 runs: 2 to 3 s each on 4 vCPUs (AMD EPYC), summing to 47 s.", "Its runs, timed or not, include those on the perfect crystal, and any on an element, but not those behind its hull of competing phases."]}}